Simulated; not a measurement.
{"formula": "CaGe2O5", "space_group": "P-1", "property": "point defect", "of": {"defect": "interstitial Ca"}, "method": {"name": "r²SCAN supercell at one k-point, searched from several starting structures in PBEsol, relaxed in VASP, given its energies by single points in our DFT code, corrected for its size, and set against HSE06's band edges", "program": "VASP 6.6.1 for the supercells' structures, with our DFT code for their energies, our DFT code for the band edges and the permittivity, and pydefect 0.10.1 for the correction", "known_error": "This sort of defect wasn't checked systematically, but donors' levels deeper than 0.1 eV were 0.4 eV from measured ones on average, and anion vacancies' 0.6 eV; formation energies were 0.5 eV off for Schottky and Frenkel pairs, nearly all in halides, and a like calculation of neutral oxygen vacancies was 0.8 eV off. All those tests but the oxygen vacancies' had VASP's energies for the supercells, and not our DFT code's. The cells weren't relaxed again in our DFT code, which would usually change the energies only slightly."}, "notes": ["Charges from +2 to 0 were calculated, in a supercell of 80 atoms whose images lie 9.9 Å apart. There, at one mean-value k-point, away from Γ, VASP relaxed six defect structures with PBEsol, and then, with r²SCAN, the best at each charge that the defect held. A relaxation stops, often at its first step in the second functional, once it is predicted to gain under 4 meV more in the first or 8 meV in the second, and that gain is counted. One that runs out of steps may have up to 50 meV left. The size correction (after Kumagai and Oba) uses a static permittivity of 10.7 to 12.1 by axis.", "Only its likeliest places were calculated, so a lower one may have been missed. Only the nearest neighbours are listed, so longer bonds may be left out. HSE06 often makes so wide a gap too narrow, by a few tenths of an eV or, in the widest, by over 2 eV, so levels may lie further from one edge or both than is given, and one just inside the true gap may be missed. The edges' error also passes into the formation energies of charged states, and of those with a shallow or localised carrier.", "The remaining notes are on the crystal's structure and ground state.", "The gap in r²SCAN is typically 20 to 30% too narrow, by our tests."], "caution": "Some of these results are doubtful; see the notes after them.", "structure": {"cell": {"a": 5.424, "b": 5.536, "c": 6.882, "alpha": 105.19, "beta": 101.96, "gamma": 106.73}, "sites": [["Ca", "2i", 0.3387, 0.6807, 0.2308], ["Ge", "1a", 0, 0, 0], ["Ge", "1b", 0, 0, 0.5], ["Ge", "2i", 0.3113, 0.6807, 0.7421], ["O", "2i", 0.068, 0.9299, 0.2459], ["O", "2i", 0.0787, 0.6851, 0.8849], ["O", "2i", 0.2597, 0.3571, 0.5812], ["O", "2i", 0.3, 0.8867, 0.589], ["O", "2i", 0.3777, 0.2346, 0.0656]], "relaxed_in": "r²SCAN", "starting_structure": "a measured one from the Crystallography Open Database"}, "values": {"host_band_gap_eV": 4.62, "stable_charges": null, "transition_levels": [{"charges": "+2/+1", "above_valence_band_eV": null, "below_conduction_band_eV": null}, {"charges": "+1/0", "above_valence_band_eV": null, "below_conduction_band_eV": null}], "formation_energy_with_fermi_level_at_valence_band_top_eV": {"+2": -1.33, "+1": null, "0": 6.74}, "formation_energy_with_fermi_level_in_mid_gap_eV": 3.29, "growth_for_these_energies": {"favours_the_defect": "most", "chemical_potentials_from_elements_at_0_K_eV": {"Ca": -4.29}, "in_equilibrium_with": ["elemental Ge", "solid CaGeO₃ from the Materials Project"]}, "opposite_growth": {"chemical_potentials_from_elements_at_0_K_eV": {"Ca": -6.26}, "in_equilibrium_with": ["O₂ gas at 1000 K and 1 bar", "solid GeO₂ from the Materials Project"], "adds_to_formation_energy_eV": 1.96}, "unpaired_electrons": {"+2": 0, "+1": 1, "0": 0}}, "ground_state": {"method": "r²SCAN", "program": "our DFT code", "energy_above_hull_meV_per_atom": 0, "magnetic_order": "none"}, "notes_on_the_results": {"notes": ["Aligned by the mean electrostatic potential, HSE06's valence-band top lies 0.84 eV below r²SCAN's, and its conduction-band bottom 0.33 eV above r²SCAN's, whose gap is 3.46 eV with the supercell's settings. Unless it is said below, a deep level stays put while those edges move, so its depth changes by that edge's shift.", "The formation energies and levels are from single points in our DFT code with r²SCAN, at the same k-point, on the structures that VASP relaxed: the perfect cell's and the defect's at charges of +2 and 0, and also as the trapped electron distorts it. The elements' energies are our DFT code's too, as the chemical potentials are. The structures, the spins, the orbitals that decide which states count and the relaxation that follows a capture are VASP's. So are r²SCAN's own gap and band edges above.", "The charges' crossing (+2/0) lies 4.04 eV above the valence-band top.", "At a charge of +2, it has 6 O at 2.08 to 2.42 Å, and one Ca atom has moved 0.7 Å away from it. At a charge of 0, it has 5 O at 2.15 to 2.56 Å and 1 Ge at 2.58 Å. At a charge of +1 the defect has the localised electron. 36% of its orbital is on one Ge, with 34% in all on four O nearby. The Ge's 6 bonds to O, of 1.79 to 2.10 Å, change by between −0.01 and +0.49 Å. A bond breaks between one Ge and one O, which part from 2.10 to 2.59 Å.", "From its element at 0 K, whatever else that would form, it costs 4.30 eV less.", "The following capture's numbers are only for information, and aren't settled, since the energy of one of its two charges isn't. At a charge of +1 the defect can capture a hole from the valence-band top, which frees 3.90 eV. The atoms then move, by 5.3 amu^½ Å in mass-weighted distance, and give 1.78 eV to phonons, so the emission peaks at 2.12 eV. Of that relaxation, 0.40 eV is the correction for the cell's size, mostly for the ions' polarisation beyond it. The motion and its forces are only those within the cell. By the forces that set off that motion, the phonons' mean energy is 61 meV, and so the Huang–Rhys factor is 29. That makes the band 0.78 eV wide at half its height in the cold, and 0.85 eV at 300 K. The two states' parabolas cross 0.63 eV up, which is the classical barrier to capture without light. Any error in HSE06's gap passes into these energies.", "No run was made at a negative charge, since the search stops where PBEsol shows no level of the defect's own for more electrons, so such a state isn't ruled out.", "At a charge of +1 the electron is loosely trapped. In our tests such ones came out up to 1.1 eV deeper than in HSE06, so that charge's energy and levels aren't settled.", "These numbers aren't settled, and are only for information. The charges that came out stable are +2, +1 and 0. With the Fermi level at the valence-band top, the formation energy came out at 2.56 eV at a charge of +1. A localised carrier's energy is from an orbital of the distorted cell without it, and moves with its band edge from r²SCAN to HSE06. Counted from the valence-band top, the runs put the level (+2/+1) at 3.90 eV and the level (+1/0) at 4.18 eV.", "O₂ is taken as no richer than at 1000 K and 1 bar, and all else is at 0 K. With the Fermi level less than 0.67 eV above the valence-band top its energy is below zero, so it would form until it had pushed the Fermi level back.", "Another form of this crystal is 2 meV per atom lower, so this one may be unstable to a distortion that this supercell can't hold."]}, "run_times": {"this_property": ["Our DFT code, r²SCAN single point, 5 runs: from 7 s (16 atoms, 60 k-points) to 84 s (81 atoms, 1 k-point, charged cell) on 4 vCPUs, summing to 4.2 min.", "Our DFT code, HSE06 single point with band energies (16 atoms, 36 k-points, bands at 1 k-point): 27 s on 16 vCPUs (AMD EPYC).", "Our DFT code, r²SCAN single point with band energies (16 atoms, 120 k-points, bands at 4 k-points): 8 s on 16 vCPUs (AMD EPYC).", "Our DFT code, r²SCAN single point with band energies (16 atoms, 120 k-points, bands at 15 k-points): 30 s on 4 vCPUs (Intel Xeon).", "Our DFT code, r²SCAN DFPT Γ-point phonons, permittivity and Born charges with their ground state (16 atoms, 60 k-points, 60-point k-mesh for the density and further k-points of its own for the field's response): 38 s on 16 vCPUs (AMD EPYC).", "pydefect, finite-size charge corrections, 13 runs: 2 to 5 s each on 4 vCPUs, summing to 43 s.", "Its runs, timed or not, include those on the perfect crystal, and any on an element, but not those behind its hull of competing phases."]}}